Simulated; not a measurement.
{"formula": "Cu2MgSi4O12", "space_group": "P-1", "property": "effective masses", "method": {"name": "r²SCAN without spin–orbit coupling or phonons, as the bare bands' conductivity masses, averaged over each edge's carriers at 300 K", "program": "The DFT code and BoltzTraP2 26.3.1"}, "notes": ["A carrier's mass is the harmonic mean over directions.", "The distance to the next band is the least at one k-point, among the states within 0.1 eV of the edge.", "Coordinates of k are in the reciprocal axes of the conventional cell.", "The remaining notes are on the crystal's structure and ground state.", "In our tests on oxides and fluorides of Cu or Ag that is beyond divalent, the gap in r²SCAN was typically 45 to 65% narrower than HSE06's, which may itself be too wide."], "caution": "Some of these results are doubtful; see the notes after them.", "structure": {"cell": {"a": 5.253, "b": 5.651, "c": 7.138, "alpha": 83.54, "beta": 81.29, "gamma": 84.2}, "sites": [["Cu", "2i", 0.4899, 0.1773, 0.8139], ["Mg", "1a", 0, 0, 0], ["Si", "2i", 0.2277, 0.4121, 0.1978], ["Si", "2i", 0.2939, 0.7911, 0.6174], ["O", "2i", 0.0576, 0.6212, 0.6873], ["O", "2i", 0.2366, 0.0127, 0.7515], ["O", "2i", 0.2513, 0.686, 0.0989], ["O", "2i", 0.2675, 0.2188, 0.0387], ["O", "2i", 0.2987, 0.8943, 0.3977], ["O", "2i", 0.4453, 0.3728, 0.3394]], "relaxed_in": "r²SCAN", "starting_structure": "a calculated one from the Materials Project"}, "values": {"electron_mass_mₑ": 4.9, "electron_masses_by_direction_mₑ": {"at 12° from [110]": 2.8, "at 22° from [1−1−1]": 6.0, "at 23° from [1−11]": 11}, "electron_density_of_states_mass_mₑ": 4.8, "effective_density_of_conduction_states_at_300_K_per_cm3": 2.7e+20, "conduction_bottom_at": "zone-boundary point k = (0.5, 0.5, 0.5)", "distance_to_the_next_conduction_band_eV": 0.22, "hole_mass_mₑ": 13, "hole_masses_by_direction_mₑ": {"at 2° from a": 8.2, "at 8° from c": 16, "at 3° from the normal to the ac plane": 20}, "hole_density_of_states_mass_mₑ": 15, "effective_density_of_valence_states_at_300_K_per_cm3": 1.4e+21, "valence_top_at": "near k = (0.05, −0.25, 0.07)", "distance_to_the_next_valence_band_eV": 0.01}, "ground_state": {"method": "r²SCAN", "program": "dft", "energy_above_hull_meV_per_atom": 65, "magnetic_order": "none"}, "notes_on_the_results": {"notes": ["HSE06 puts the valence top at Γ, so the holes' masses may differ from these.", "The gap of these bands, 1.27 eV, is well under HSE06's with spin–orbit coupling, 2.62, but HSE06 can overstate the gaps of such compounds, so either may be the nearer."], "on_the_method": {"known_error": "We have no test on bands as narrow as its electrons' and holes', whose masses depend strongly on the functional, and whose real carriers often hop as small polarons."}}, "run_times": {"this_property": ["r²SCAN single point with band energies, 5 runs (19 atoms, 48 k-points): from 7 s (bands at 42 k-points) to 17 s (bands at 320 k-points) on 16 vCPUs (AMD EPYC), summing to 61 s.", "r²SCAN single point with band energies (19 atoms, 48 k-points, bands at 1 k-point): 13 s on 4 vCPUs (AMD EPYC).", "BoltzTraP2, band interpolation and Boltzmann transport (19 atoms, 7 bands, 446 irreducible k-points): 8 s on 4 vCPUs (AMD EPYC).", "Together these used 18 vCPU-minutes."]}}